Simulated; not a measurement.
{"formula": "Rb3Ti2Cl9", "space_group": "Cmc2_1", "property": "lattice thermal conductivity", "of": {"temperature_K": 300}, "method": {"name": "harmonic phonons by finite displacements in r²SCAN+U+rVV10", "program": "Our DFT code for the forces and phonopy 4.13 for the interpolation, with our own scripts for the force constants and sums", "known_error": "In our tests of r²SCAN, 11 of 136 crystals with a measured structure had an imaginary mode, and in 7 crystals whose lowest mode was at 20i to 73i cm⁻¹, VASP's lay within 9 cm⁻¹ of it."}, "notes": ["The remaining notes are on the crystal's structure and ground state.", "In our tests on five chlorides and bromides, the gap in r²SCAN with a U was up to 1.5 eV too narrow.", "r²SCAN+U+rVV10 can choose the wrong magnetic order, or give one to a crystal that really has none.", "A U can give moments to a compound with one d electron that really has none, as it does the metal SrVO₃, and VO₂, whose ions really pair.", "With a U, an order of the d orbitals can distort a crystal far more than it really does."], "caution": "Some of these results are doubtful; see the notes after them.", "values": {"conductivity_W_per_m_K": null}, "structure": {"cell": {"a": 6.972, "b": 12.233, "c": 17.652}, "sites": [["Rb", "4a", 0, 0.0071, 0], ["Rb", "4a", 0, 0.3246, 0.3247], ["Rb", "4a", 0, 0.3365, 0.6774], ["Ti", "4a", 0, 0.3373, 0.0951], ["Ti", "4a", 0, 0.3428, 0.9085], ["Cl", "4a", 0, 0.1707, 0.1634], ["Cl", "4a", 0, 0.1785, 0.838], ["Cl", "4a", 0, 0.4986, 0.0048], ["Cl", "8b", 0.2375, 0.2592, 0.0004], ["Cl", "8b", 0.245, 0.4253, 0.8386], ["Cl", "8b", 0.2481, 0.0867, 0.6632]], "relaxed_in": "r²SCAN+U+rVV10 (U = 1.4 eV on Ti)", "starting_structure": "a calculated one from the Materials Cloud three-dimensional crystals database, as copied in the data set Massive Atomic Diversity"}, "ground_state": {"method": "r²SCAN+U+rVV10", "program": "our DFT code", "energy_above_hull_meV_per_atom": 0, "magnetic_order": "ferromagnetic", "kind_of_order_is_decided_in_this_method": false}, "notes_on_the_results": {"notes": ["No conductivity was calculated, since the Boltzmann equation needs every phonon to be real.", "There are imaginary modes at 2 of the 6 wavevectors that were calculated. The lowest calculated mode is 13i cm⁻¹ at Γ. It has 46% of its kinetic energy on Cl, 35% on Rb and 19% on Ti, and moves the atoms mostly along a. So the crystal would probably distort at 0 K, unless zero-point motion prevents it. Heat can make such a structure stable, which harmonic phonons can't show.", "Its d or f orbitals are ordered, and how its modes split depends on which of their states the search found.", "The remaining notes are on the crystal's structure and ground state.", "The crystal's relaxation began in space group P6_3/mmc with 28 atoms in the primitive cell, and didn't keep that symmetry.", "The magnetic order is undecided, since the lowest states are too close to rank with confidence.", "The gap depends on the order: in r²SCAN+U+rVV10 and on the same k-points, another state, with opposed spins and no net moment, has a gap that is 0.05 eV wider."]}, "run_times": {"this_property": ["Our DFT code, r²SCAN+U+rVV10 single point, 213 runs (spin-polarised): from 1.7 min (28 atoms, 64 k-points) to 8.9 min (56 atoms, 32 k-points) on 16 vCPUs, summing to 15 h.", "Our DFT code, PBEsol+U single point, 2 runs (28 atoms, 16 k-points, spin-polarised): 30 to 60 s each on 4 vCPUs (AMD EPYC).", "Our DFT code, PBEsol+U search for the lowest filling of the orbitals (28 atoms, 9 k-points, spin-polarised, light settings): 10 min on 4 vCPUs (AMD EPYC).", "Our DFT code, PBEsol+U relaxation, 2 runs (28 atoms, spin-polarised): 36 s (16 k-points, 8 steps) and 43 s (48 k-points, 2 steps) on 16 vCPUs (AMD EPYC).", "Our DFT code, PBEsol+U single point with band energies, 2 runs (28 atoms, 48 k-points, spin-polarised): 37 s (bands at 4 k-points) and 47 s (bands at 27 k-points) on 16 vCPUs (AMD EPYC).", "Our DFT code, PBEsol+U DFPT permittivity and Born charges with their ground state (28 atoms, 24 k-points, 96-point k-mesh for the field's response in a reduced basis, spin-polarised): 9.1 min on 16 vCPUs (AMD EPYC).", "phonopy, phonon spectrum and thermal properties from given force constants (28 atoms): 5 s on 4 vCPUs (AMD EPYC).", "phonopy, phonon density of states from given force constants (28 atoms): 3 s on 4 vCPUs (AMD EPYC).", "Together these used 239 vCPU-hours."]}}